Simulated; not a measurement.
{"material": "amorphous La₅₅Al₄₅ oxynitride with 40% N", "family": "amorphous high-κ oxides", "design": {"base": "La", "second": "Al", "second_percent": 45, "third": null, "third_percent": 0, "fourth": null, "fourth_percent": 0, "nitrogen": 40}, "nominal_atomic_percent": {"Al": 20.0, "La": 24.44, "N": 22.22, "O": 33.33}, "method": "One cell of this glass, which learned potentials quenched from the melt and DFT then relaxed. One cell's values scatter about the glass's. Springs kept the hot anions from pairing. So fast a quench leaves more disorder than a real glass has, and the composition may really crystallise or unmix. VASP then calculated the cells in r²SCAN+rVV10 at one k-point, without spin. A cell counts as relaxed if no force is over 0.15 eV/Å. A learned potential proposes how the ions follow a strain or a field, and directions in which it slides are pinned. That can leave one cell's modulus a fifth too high. The moduli are Voigt's averages, an upper bound. Neighbours are counted within 1.32 times the cation's usual distance to its three nearest anions, and their means are over the cations. The mean bond length averages each kind of bond's median. The formation energy is from the elements' crystals and molecules, whose runs had their own cutoff and k-meshes, with no correction. The electrons' responses are plain r²SCAN's. The spectrum is of independent electrons on a finer mesh, with the empty bands raised by HSE06's shift. Tauc's line is fitted where α is 30,000 to 200,000 per cm, and no gap is given where it ends well below the cells' lowest transitions. The index is at 633 nm, from ε∞ in a finite field, with that spectrum's dispersion.", "check_against_measurements": {"summary": "Against measurements on dense films and bulk glasses of oxides and oxynitrides, this method's mean error, and its root-mean-square error in a change, were: density 1% low and 5% (45 cases); Young's modulus 18% low and 21% (29 cases); index 1% high and 3% (34 cases); dielectric constant κ 3% low and 37% (76 cases); Tauc gap 13% low and 23% (31 cases, and 1 with no value). Over amorphous materials of all sorts, they were 1% high and 2% for 50 bond lengths, and 1% high and 13% for 53 coordination numbers. No formation energy or thermal conductivity was compared.", "properties": {"density": {"bar": "met", "least_change_taken_as_resolved": "12%"}, "Young's modulus": {"bar": "missed, with an error in a change of 21% (23% among films), against a bar of 11% and 64% for predicting no change", "least_change_taken_as_resolved": "26%"}, "refractive index": {"bar": "missed, with an error in a change of 4.1% among films, against a bar of 3.5% and 19% for predicting no change", "least_change_taken_as_resolved": "7%"}, "dielectric constant κ": {"bar": "missed, with an error in a change of 37% (45% among films), against a bar of 15% and 90% for predicting no change", "least_change_taken_as_resolved": "57%"}, "Tauc gap": {"bar": "missed, with an error in a change of 23%, against a bar of 9% and 39% for predicting no change", "least_change_taken_as_resolved": "26%"}, "mean bond length": {"bar": "missed, with an error in a change of 2.7% among films, against a bar of 2% and 22% for predicting no change", "least_change_taken_as_resolved": "4%"}, "mean coordination number": {"bar": "missed, with an error in a change of 13% (15% among films), against a bar of 10% and 69% for predicting no change", "least_change_taken_as_resolved": "17%"}}}, "known_limit": "In the comparison with measurements, five of nine films with much La or Zr had a calculated κ of 1.6 to 1.8 times the measured one, though two of LaLuO₃ had a third too little. So a rise in κ that comes from adding either may not be real.", "atoms_in_the_cell": {"Al": 20, "La": 24, "N": 22, "O": 33}, "density_g_per_cm3": 5.09, "youngs_modulus_gpa": 85.846, "mean_coordination": 5.159, "mean_bond_length_angstrom": 2.267, "formation_energy_ev_per_atom": -2.603, "static_dielectric_constant": 19.697, "refractive_index": 2.16, "tauc_gap_ev": 3.438, "bulk_modulus_gpa": 83.63, "shear_modulus_gpa": 32.299, "electronic_dielectric_constant": 4.431, "hse06_gap_between_levels_at_gamma_ev": 3.321, "failures": [], "structure_from_the_learned_potential": {"cubic_cell_side_angstrom": 11.552, "positions_angstrom": {"Al": [[10.557, 0.177, 1.989], [7.843, 3.362, 11.333], [3.008, 7.555, 5.558], [8.464, 9.067, 9.188], [2.697, 1.719, 5.617], [6.559, 10.471, 7.414], [1.816, 7.915, 11.358], [10.611, 2.068, 7.195], [1.691, 3.345, 8.058], [10.747, 8.752, 2.417], [0.934, 10.34, 0.131], [11.461, 7.488, 5.343], [4.602, 7.047, 0.367], [11.038, 1.884, 4.757], [7.339, 3.429, 3.617], [5.766, 0.752, 9.971], [3.179, 10.155, 6.653], [9.337, 4.712, 5.566], [4.19, 10.26, 0.603], [9.233, 11.41, 7.107]], "La": [[11.424, 4.388, 10.04], [4.447, 3.623, 10.289], [7.417, 9.791, 1.074], [7.128, 6.068, 9.071], [2.602, 6.16, 8.604], [2.779, 8.734, 2.64], [7.058, 2.624, 7.286], [8.514, 0.174, 4.105], [1.15, 4.6, 5.402], [0.893, 6.021, 2.108], [0.014, 8.809, 8.439], [9.777, 0.41, 10.457], [4.907, 11.085, 4.347], [2.219, 1.527, 2.269], [0.429, 10.514, 4.96], [2.134, 0.359, 9.12], [8.542, 8.056, 6.305], [4.658, 8.963, 9.284], [4.002, 4.783, 2.54], [10.03, 3.437, 1.839], [10.073, 7.282, 11.218], [5.647, 5.605, 5.911], [5.846, 1.389, 1.371], [7.477, 6.368, 2.731]], "N": [[6.857, 8.869, 8.348], [10.398, 10.331, 3.177], [7.839, 10.695, 6.138], [0.462, 0.4, 0.895], [10.598, 3.335, 5.824], [2.213, 3.848, 9.739], [2.675, 9.662, 11.226], [0.396, 8.667, 0.948], [6.543, 2.26, 10.753], [3.634, 11.003, 2.228], [7.866, 4.929, 6.688], [4.739, 6.797, 10.087], [2.909, 9.331, 5.036], [10.78, 8.91, 6.191], [10.565, 0.566, 6.04], [2.834, 6.797, 0.998], [0.927, 7.103, 9.954], [2.679, 3.263, 6.546], [10.984, 5.259, 0.616], [10.332, 1.62, 3.147], [5.637, 11.032, 11.3], [9.327, 7.462, 8.899]], "O": [[7.229, 2.144, 4.768], [8.97, 0.142, 1.064], [9.547, 2.787, 11.147], [5.619, 6.007, 1.388], [1.418, 6.974, 6.15], [6.637, 11.147, 2.829], [7.947, 5.076, 10.93], [1.228, 1.572, 4.572], [0.256, 10.669, 10.014], [4.026, 2.819, 1.206], [9.5, 10.379, 8.498], [1.664, 4.029, 2.964], [5.641, 4.23, 8.222], [6.524, 0.369, 8.441], [7.57, 3.199, 1.772], [2.512, 0.25, 6.626], [4.085, 7.122, 6.898], [4.904, 10.334, 6.817], [3.336, 6.523, 4.143], [0.698, 4.816, 7.783], [9.196, 7.906, 1.935], [0.383, 2.092, 8.389], [8.768, 9.499, 10.866], [6.933, 7.223, 4.7], [9.124, 1.534, 8.032], [4.096, 1.306, 9.63], [0.301, 7.906, 3.637], [10.315, 6.182, 5.307], [2.489, 9.607, 8.169], [5.986, 4.54, 3.8], [8.748, 4.508, 3.795], [3.898, 1.516, 4.335], [5.029, 8.674, 1.067]]}}, "structure_relaxed_by_dft": {"cubic_cell_side_angstrom": 11.539, "positions_angstrom": {"Al": [[10.548, 0.191, 1.976], [7.835, 3.381, 11.329], [3.011, 7.531, 5.558], [8.456, 9.059, 9.172], [2.681, 1.71, 5.617], [6.541, 10.461, 7.4], [1.809, 7.888, 11.354], [10.591, 2.062, 7.189], [1.666, 3.328, 8.088], [10.73, 8.746, 2.402], [0.942, 10.315, 0.124], [11.46, 7.479, 5.334], [4.587, 7.033, 0.371], [11.029, 1.887, 4.751], [7.342, 3.431, 3.621], [5.767, 0.765, 9.957], [3.174, 10.128, 6.631], [9.347, 4.709, 5.561], [4.199, 10.253, 0.601], [9.201, 11.409, 7.097]], "La": [[11.38, 4.43, 10.024], [4.412, 3.638, 10.3], [7.424, 9.773, 1.074], [7.113, 6.064, 9.053], [2.604, 6.154, 8.601], [2.775, 8.752, 2.626], [7.037, 2.653, 7.295], [8.508, 0.167, 4.105], [1.161, 4.59, 5.421], [0.889, 6.009, 2.132], [0.024, 8.789, 8.429], [9.771, 0.423, 10.427], [4.891, 11.099, 4.339], [2.178, 1.54, 2.277], [0.424, 10.496, 4.936], [2.124, 0.356, 9.093], [8.529, 8.088, 6.287], [4.638, 8.946, 9.264], [4.001, 4.767, 2.569], [10.035, 3.433, 1.831], [10.053, 7.258, 11.196], [5.659, 5.651, 5.887], [5.856, 1.393, 1.378], [7.487, 6.326, 2.671]], "N": [[6.849, 8.855, 8.328], [10.392, 10.33, 3.155], [7.82, 10.675, 6.121], [0.477, 0.379, 0.899], [10.591, 3.33, 5.827], [2.186, 3.83, 9.769], [2.683, 9.63, 11.232], [0.393, 8.65, 0.946], [6.54, 2.278, 10.719], [3.638, 10.995, 2.233], [7.883, 4.929, 6.697], [4.728, 6.795, 10.075], [2.905, 9.299, 5.012], [10.769, 8.904, 6.18], [10.53, 0.568, 6.021], [2.83, 6.777, 1.007], [0.927, 7.093, 9.938], [2.639, 3.233, 6.574], [10.973, 5.263, 0.64], [10.34, 1.626, 3.134], [5.645, 11.023, 11.285], [9.325, 7.458, 8.894]], "O": [[7.213, 2.122, 4.747], [8.962, 0.164, 1.052], [9.529, 2.796, 11.116], [5.597, 5.953, 1.353], [1.422, 6.963, 6.146], [6.638, 11.108, 2.827], [7.952, 5.104, 10.933], [1.227, 1.562, 4.576], [0.27, 10.652, 9.993], [4.011, 2.8, 1.218], [9.474, 10.372, 8.476], [1.62, 3.991, 2.958], [5.611, 4.265, 8.199], [6.519, 0.366, 8.427], [7.546, 3.216, 1.773], [2.497, 0.225, 6.592], [4.097, 7.142, 6.905], [4.893, 10.33, 6.803], [3.377, 6.412, 4.228], [0.708, 4.819, 7.79], [9.18, 7.903, 1.917], [0.367, 2.07, 8.395], [8.76, 9.496, 10.842], [6.974, 7.223, 4.646], [9.11, 1.538, 8.036], [4.088, 1.299, 9.623], [0.295, 7.914, 3.632], [10.352, 6.148, 5.27], [2.47, 9.575, 8.136], [5.982, 4.529, 3.814], [8.754, 4.496, 3.801], [3.89, 1.552, 4.337], [5.033, 8.657, 1.071]]}}, "run_times": ["melt and quench on the learned potential PET-MAD-S 1.6 (with VASP's single points, to correct its pressure), 6 runs (99 atoms): 5,556 to 8,285 s each on 4 vCPUs (AMD EPYC).", "r²SCAN+rVV10 relaxation in VASP, 6 runs (99 atoms): 532 to 1,629 s each on 16 vCPUs (AMD EPYC).", "r²SCAN response to a field in VASP, 4 runs (99 atoms): 2,851 to 3,689 s each on 16 vCPUs (AMD EPYC).", "r²SCAN+rVV10 force constants in VASP, 4 runs (99 atoms): 810 to 1,545 s each on 16 vCPUs (AMD EPYC).", "r²SCAN+rVV10 elastic constants in VASP, 6 runs (99 atoms): 1,373 to 2,119 s each on 16 vCPUs (AMD EPYC, Intel Xeon).", "HSE06 levels in VASP, 4 runs (99 atoms): 320 to 475 s each on 16 vCPUs (AMD EPYC).", "r²SCAN optical spectrum in VASP, 4 runs (99 atoms): 683 to 1,779 s each on 16 vCPUs (AMD EPYC, Intel Xeon)."]}